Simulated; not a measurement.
{"formula": "MgAuGe", "space_group": "F-43m", "property": "optical response and colour of a metal", "method": {"name": "r²SCAN", "program": "dft", "known_error": "In our tests on 21 metals, its reflectance near 633 nm missed the measured one by 4 percentage points in the median, but by 19 to 28 in copper, TiN and AuAl₂, and in an earlier test by 38 in VN."}, "notes": ["The spectrum is that of independent particles, without local fields or spin–orbit coupling. The free electrons' damping isn't calculated, but taken as 0.1 eV. The transitions between bands are smeared by 0.1 eV, and their lifetimes, which would smooth peaks and dips, are left out.", "A reflectance is a flat surface's at normal incidence, and the colour is that of its mirror reflection in daylight. They and ε are means over polarisations. The film is free-standing and has that mean ε, and the sunlight is AM1.5G. The sphere is far smaller than the wavelength, and a value for a range is a mean over photon energy. The dip is the lowest clear local minimum from 390 to 750 nm, and its place is only rough.", "r²SCAN puts the filled d bands of Au too high, so any transitions from them begin too low, in a true metal by some tenths of an eV.", "The lowest plasmon is taken as the first energy at which ε₁ rises through zero with an ε₂ under 2, or under 5 if that zero is sharp. The strongest peak of energy loss can lie far higher."], "structure": {"cell": {"a": 6.192}, "sites": [["Mg", "4a", 0, 0, 0], ["Au", "4c", 0.25, 0.25, 0.25], ["Ge", "4b", 0.5, 0.5, 0.5]], "relaxed_in": "r²SCAN", "starting_structure": "a calculated one from the Alexandria database"}, "values": {"unscreened_plasma_energy_of_free_electrons_eV": 6.53, "lowest_plasmon_eV": 2.29, "interband_onset_eV": null, "width_of_clear_window_above_plasmon_eV": 0.0, "reflectance_percent": {"450 nm": 30, "550 nm": 32, "633 nm": 65, "650 nm": 67}, "permittivity_at_633_nm": {"ε1": -6.4, "ε2": 5.5}, "dip_in_reflectance": {"wavelength_nm": 510, "reflectance_percent": 20}, "interband_ε2": {"0.5 eV": 26, "0.75 eV": 12, "1 eV": 5.4, "1.25 eV": 7.3, "1.5 eV": 17, "2 eV": 4.6, "3 eV": 12, "5 eV": 7.4}, "plasmonic_quality_−ε1/ε2_at_633_nm": 1.2, "colour_CIELAB": {"L*": 68, "a*": 29, "b*": 12, "C*": 32}, "sunlight_absorbed_by_an_opaque_piece_percent": 38, "daylight_through_a_10_nm_film_percent": 64, "absorption_of_a_small_sphere_in_water_um2_per_um3": {"400 to 700 nm": 23, "700 to 1350 nm": 6.1}, "mean_interband_ε2_from_800_to_2500_nm": 12}, "ground_state": {"method": "r²SCAN", "program": "dft", "energy_above_hull_meV_per_atom": 50, "magnetic_order": "none"}, "notes_on_the_results": {"notes": ["With the transitions between bands, the lowest plasmon lies at 2.29 eV, where the mean ε₁ rises through zero and ε₂, with the free electrons' part, is 3.7. With such a loss a zero counts only if its width is under a fifth of its energy, and this one's width is 0.39 eV.", "Up to 8 eV, the mean ε₂ of the transitions between bands has local peaks of 20 at 1.4 eV and 19 at 3.6 eV. It is already over 1 at 0.3 eV, the lowest energy that is looked at, so no onset is given. It is over 1 at the plasmon, so no clear window, in which it would stay under 1, opens there.", "Between 0.5 and 5 eV, a small sphere of it in water absorbs with its most prominent peak at 2.15 eV, where its cross-section for each volume is 53 μm² per μm³ and ε is −2.7 + 4.2i. By 5 eV that cross-section has risen further, to 73. The sphere's plasmon needs ε₁ near −3.5 and a small ε₂."]}, "run_times": {"this_property": ["r²SCAN single point with independent-particle optics (3 atoms, 1,024 k-points, 40 bands, k·p interpolation between the k-points): 10 s on 4 vCPUs (AMD EPYC)."]}}